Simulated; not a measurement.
{"formula": "Al2O3", "space_group": "R-3c", "property": "relaxed structure and ground state", "method": {"name": "MS2", "program": "VASP 6.6.1", "in_general": "The crystal is relaxed with density functional theory in VASP, a plane-wave PAW code, using MS2, a meta-GGA functional, with spin. DFT starts from a learned potential's guess (PET-MAD or PET-OMat) where that lies near the starting structure, and from the starting structure too where the guess goes far. A few collinear magnetic orders are tried wherever a moment survives, and the relaxation keeps the starting symmetry unless such an order lowers it. All this is at 0 K, for perfectly ordered crystals, without zero-point energy, spin–orbit coupling, a Hubbard U or long-range dispersion forces. VASP gives the energies, forces and stresses, and our own optimiser moves the atoms and the cell, with the stress corrected for the finite cutoff. In our tests, runs on one structure settled in states up to 0.17 eV per atom apart, and volumes were up to 8% too small."}, "values": {"volume_Å3_per_atom": 8.47, "density_g_per_cm3": 4.0, "formation_energy_eV_per_atom": -3.158, "band_gap_eV": 6.74, "least_direct_gap_eV": 6.74, "magnetic_order": "none"}, "structure": {"cell": {"a": 4.758, "c": 12.97}, "sites": [["Al", "12c", 0, 0, 0.148], ["O", "18e", 0.3059, 0, 0.25]], "relaxed_in": "MS2", "starting_structure": "a measured one from the Crystallography Open Database", "before_relaxation": {"space_group": "R-3c", "cell": {"a": 4.758, "c": 12.99}, "sites": [["Al", "12c", 0, 0, 0.1477], ["O", "18e", 0.3062, 0, 0.25]]}}, "measured": ["Measured at 298 K: a = 4.758 Å and c = 12.990 Å (Schreyer et al., Journal of Applied Crystallography, 2014; COD 2300448). The relaxed volume is 0.1% smaller. In the measured cell, the relaxed fractional coordinates put every atom within 0.01 Å of its measured place."], "notes_on_the_results": {"notes": ["Relaxed Al₂O₃: space group R-3c, 10 atoms in the primitive cell, 8.47 Å³ per atom, 4.00 g/cm³", "Neighbours: Al has 6 O (3 at 1.86 and 3 at 1.97 Å) [AlO₆ octahedron, angles 80 to 101°]. O has 4 Al (2 at 1.86 and 2 at 1.97 Å). The shortest Al–Al distance is 2.65 Å.", "Formation energy: −3.158 eV per atom, from fcc Al (space group Fm-3m) and O₂ molecules.", "Magnetism: no moments survive from a start with parallel spins.", "Band gap (MS2): 6.74 eV, direct, at Γ."]}, "run_times": {"this_calculation": ["VASP, MS2 single point, 2 runs (10 atoms): 57 s (4×4×4 k-mesh, spin-polarised, light settings) and 83 s (245 k-points) on 4 vCPUs (AMD EPYC).", "The learned potential PET-OMat, finite-difference Hessian to precondition DFT's relaxation (10 atoms): 11 s on 4 vCPUs (AMD EPYC).", "VASP, MS2 relaxation (10 atoms, 4×4×4 k-mesh, 3 steps): 92 s on 4 vCPUs (AMD EPYC).", "VASP, MS2 single point with band energies (10 atoms, 100 k-points, bands at 104 k-points): 3.8 min on 4 vCPUs (AMD EPYC).", "Together these used 31 vCPU-minutes."]}}